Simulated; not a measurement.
{"layers_of": "CHC", "formula": "C2H", "series": "Only the coverage changes.", "face": "Al₃Sc(111)", "about": "Part of a network of reactions for the thermal atomic layer deposition of Al3Sc on itself. The slab was cut from the crystal at rev-vdW-DF2's lattice (a = 4.094 Å), and is 7.3 Å thick, with its lowest 50% of atoms held and Al and Sc outermost. In rev-vdW-DF2 it had the lowest surface energy of 9 endings of 5 low-index faces that aren't polar, each in its smallest cell, at chemical potentials midway between those of the film's equilibria with its two neighbouring solids. In rev-vdW-DF2's tests of this slab with Cl, CO and an adatom, a finer k-mesh than the energies' moved an energy of adsorption by up to 0.03 eV (2.3%), a wider cell (where the site was the same) by 0.04 eV (2.8%), and more held layers by 0.11 eV (7.6%), where the percentages are of those energies' mean size.", "method": "Plane-wave PAW DFT in our DFT code. rev-vdW-DF2 made the structures and vibrations, from starts that learned potentials proposed, and r²SCAN+rVV10, optB88-vdW and RPBE are single points on those structures. optB88-vdW is close kin to rev-vdW-DF2, so their agreement shows little. RPBE has no dispersion, so it binds large fragments too weakly, to the slab and to each other. A star marks what is adsorbed. Energies are electronic, with no zero-point energy unless they say so. PET-MAD ran with D3 dispersion. The slab is Al48Sc16, with its lowest 32 atoms held, in a cell of 1.16 nm² by 25 Å, with a dipole correction. Its k-mesh is 2×2 shifted for structures and 3×3 shifted for energies, which are extrapolated from a Gaussian smearing of 0.2 eV. Each energy had a search for lower electronic states. rev-vdW-DF2's also tested for a magnet, and the other methods have spin only where it found one. Each layer is the lowest that was found with every copy whole and touching the slab, and with no atom of the slab over about 1.8 Å from its site. It has to repeat with the cell, so an order that doesn't fit is missed. Copies may not come within bonding distance, of about 1.25 single bonds, except by metal, Si or B atoms, or as bare P. Nothing here tests a layer against breaking up, or against a compound of the film.", "known_errors": ["Against 9 binding energies of H, O and small molecules on Ru, Rh and Ir, derived from measurements, the mean absolute error was 0.33 eV (29% of the mean size) in rev-vdW-DF2, 0.49 (43%) in r²SCAN+rVV10, 0.33 (29%) in optB88-vdW and 0.29 (25%) in RPBE. In rev-vdW-DF2, all of them were too strong. RPBE's error is mostly that of NH₃ and two alkanes, which it binds too weakly or not at all. In rev-vdW-DF2, 7 differences between them of over 0.2 eV (0.61 on average) were 25% off, and 100% had the right sign. So rev-vdW-DF2 missed our pass mark (0.2 eV and 25%, with differences under 50% off and 85% right in sign). Trends between faces are barely tested. No measured case had a halogen, a precursor or a large ligand, or was on Mo or a compound.", "Against the 7 densest layers seen in vacuum on Ru and Rh, the mean absolute error was 0.10 of a layer (17% of the mean size) in rev-vdW-DF2, 0.14 (23%) in r²SCAN+rVV10, 0.10 (17%) in optB88-vdW and 0.08 (14%) in RPBE. Ours end where one more molecule binds by under 30 kT, partly at assumed temperatures, and Cl's and Br's were 56% and 31% too dense in rev-vdW-DF2, though slow sticking may limit the measured ones. Against 2 measured falls of binding with coverage on Ru, the mean absolute error was 0.18 eV (41% of the mean size) in rev-vdW-DF2, 0.15 (34%) in r²SCAN+rVV10, 0.18 (40%) in optB88-vdW and 0.07 (16%) in RPBE. So rev-vdW-DF2 met our pass mark (20% in the layers, and 0.2 eV and 50% in the falls). No measured case was of a large ligand, or on Mo or a compound.", "For 42 random fragments and faces, a search twice as long from another seed differed by 0.010 eV a copy on average over 216 counts (4% of their mean change with coverage), and 0.24 at worst, where no atom of the slab had moved by over 0.8 Å. Where one had, it was 0.037 eV a copy on average over 69 counts (11% of their mean change with coverage), and 0.23 at worst.", "In 54 random cases with no spin in the narrower cells, VASP's r²SCAN+rVV10 gave the changes in a copy's mean energy with coverage within 0.011 eV of this program's on average (2.4% of their mean size), and 0.05 eV at worst."], "search": "At each count the learned potential PET-MAD began 64 to 96 relaxations, of ordered and random arrangements and of changes to the lowest. Another learned potential also ranked the lowest, with short anneals. DFT relaxed up to 4 of each count, and a lower one may exist.", "reaction": "2 CH4(g) → CHC* + 3.5 H2(g)", "how_to_read": "A further copy's energy is the mean for those added since the row before. Structures have z from the clean slab's highest atom. Distances between copies leave out H. Only the last listed copy vibrates, with everything else still, and it needn't be a typical one.", "clean_face_in_rev-vdW-DF2": {"sides_Å": [[11.58, 0.0], [-5.79, 10.03]], "repeats_of_its_smallest_cell": 4, "work_function_eV": 4.43, "highest_atoms_Å": "Sc 0.00 0.00 -0.20; Sc -2.90 5.02 -0.20; Sc 5.79 0.00 -0.20; Sc 2.89 5.02 -0.20; Al -2.90 10.00 -0.02; Al -0.01 4.99 -0.02; Al 2.89 10.00 -0.02; Al 5.78 4.99 -0.02; Al 1.43 2.52 0.00; Al -1.46 7.53 0.00; Al 7.22 2.52 0.00; Al 4.33 7.53 0.00; Al -1.43 2.53 -0.02; Al -4.32 7.54 -0.02; Al 4.36 2.53 -0.02; Al 1.47 7.54 -0.02"}, "layers": [{"copies": 1, "per_nm²": 0.9, "each_further_copy_eV": {"rev-vdW-DF2": 2.96, "r²SCAN+rVV10": 3.14, "optB88-vdW": 2.86, "RPBE": 3.71, "range": "0.85 eV, 27% of their mean size (0.28 eV without RPBE)", "signs": "agree"}, "in_rev-vdW-DF2": {"copies_by_their_bonds": {"C to 2 Al and 1 Sc; C to 3 Al and 1 Sc": 1}, "bonds_to_the_slab_Å": {"C–Al": "1.95 to 2.09", "C–Sc": "2.34 to 2.42"}, "mean_bader_charge_e": -2.93, "work_function_eV": 4.25, "largest_move_of_a_slab_atom_Å": 0.4, "the_last_copy's_wavenumbers_cm-1": "276 373 392 463 468 792 964 1046 2902", "structure_Å": "C -0.03 6.60 0.08; C -0.02 7.85 0.92; H -0.03 7.74 2.02"}}, {"copies": 4, "per_nm²": 3.4, "each_further_copy_eV": {"rev-vdW-DF2": 3.21, "r²SCAN+rVV10": 3.46, "optB88-vdW": 3.1, "RPBE": 3.95, "range": "0.85 eV, 25% of their mean size (0.36 eV without RPBE)", "signs": "agree"}, "mean_of_all_copies_eV": {"rev-vdW-DF2": 3.15, "r²SCAN+rVV10": 3.38, "optB88-vdW": 3.04, "RPBE": 3.89}, "in_rev-vdW-DF2": {"copies_by_their_bonds": {"C to 2 Al and 1 Sc; C to 3 Al and 2 Sc": 3, "C to 2 Al and 1 Sc (×2)": 1}, "bonds_to_the_slab_Å": {"C–Al": "1.92 to 2.28", "C–Sc": "2.28 to 2.60"}, "to_the_nearest_other_copy_Å": "3.65 to 3.78", "work_function_eV": 3.96, "largest_move_of_a_slab_atom_Å": 0.76, "the_last_copy_is_bonded": "C to 2 Al and 1 Sc (×2)", "the_last_copy's_wavenumbers_cm-1": "232 272 373 415 436 609 997 1298 2925", "structure_Å": "C 8.47 2.26 0.09; C 7.52 1.35 0.88; H 7.43 1.56 1.96; C 2.46 1.18 0.19; C 3.77 0.84 0.94; H 3.64 0.64 2.03; C 0.56 6.55 0.18; C 0.20 7.85 0.95; H 0.41 7.82 2.04; C 7.24 5.84 1.24; C 8.50 6.34 1.48; H 8.80 6.73 2.46"}}, {"copies": 6, "per_nm²": 5.2, "mean_of_all_copies_eV": {"rev-vdW-DF2": 3.14, "r²SCAN+rVV10": 3.43, "optB88-vdW": 3.01, "RPBE": 3.86}, "in_rev-vdW-DF2": {"copies_by_their_bonds": {"C to 2 Al and 1 Sc; C to 3 Al and 2 Sc": 3, "C to 1 Al and 1 Sc; C to 2 Al and 1 Sc": 2, "C to 2 Al and 1 Sc (×2)": 1}, "bonds_to_the_slab_Å": {"C–Al": "1.94 to 2.34", "C–Sc": "2.21 to 2.80"}, "to_the_nearest_other_copy_Å": "2.83 to 3.59", "work_function_eV": 3.98, "largest_move_of_a_slab_atom_Å": 1.39, "the_last_copy_is_bonded": "C to 2 Al and 1 Sc (×2)", "the_last_copy's_wavenumbers_cm-1": "208 284 385 415 421 617 1018 1300 2904", "structure_Å": "C -0.81 1.18 1.33; C 0.13 1.51 2.24; H 0.17 1.00 3.22; C 4.06 4.12 1.27; C 2.95 3.96 2.07; H 2.82 4.58 2.98; C 2.52 1.39 0.16; C 3.83 0.87 0.91; H 3.76 0.79 2.01; C 0.55 6.59 0.07; C 0.28 7.85 0.94; H 0.48 7.75 2.03; C 8.51 2.26 0.02; C 7.58 1.43 0.93; H 7.49 1.79 1.98; C 7.35 5.93 1.28; C 8.62 6.40 1.48; H 8.96 6.81 2.45"}}, {"copies": 8, "per_nm²": 6.9, "mean_of_all_copies_eV": {"rev-vdW-DF2": 3.02, "r²SCAN+rVV10": 3.34, "optB88-vdW": 2.87, "RPBE": 3.76}, "in_rev-vdW-DF2": {"copies_by_their_bonds": {"C to 1 Al; C to 2 Al and 1 Sc": 4, "C to 2 Al and 1 Sc; C to 3 Al and 2 Sc": 4}, "bonds_to_the_slab_Å": {"C–Al": "2.01 to 2.19", "C–Sc": "2.25 to 2.56"}, "to_the_nearest_other_copy_Å": "3.13", "work_function_eV": 3.78, "largest_move_of_a_slab_atom_Å": 1.38, "the_last_copy_is_bonded": "C to 2 Al and 1 Sc; C to 3 Al and 2 Sc", "the_last_copy's_wavenumbers_cm-1": "307 354 409 532 618 803 853 1058 2860", "structure_Å": "C 3.13 6.52 1.52; C 3.99 5.71 2.23; H 3.68 5.34 3.22; C 0.24 1.50 1.52; C 1.09 0.70 2.23; H 0.79 0.33 3.22; C 6.13 6.71 0.15; C 5.79 8.03 0.84; H 5.85 8.07 1.95; C 3.24 1.69 0.15; C 2.89 3.02 0.84; H 2.96 3.06 1.95; C 7.50 4.06 1.52; C 8.63 3.72 2.23; H 8.79 4.17 3.22; C -1.18 9.07 1.52; C -0.06 8.73 2.23; H 0.11 9.18 3.22; C 0.16 6.38 0.15; C -1.17 6.02 0.84; H -1.17 5.94 1.95; C 8.84 1.36 0.15; C 7.52 1.00 0.84; H 7.52 0.93 1.95"}}, {"copies": 9, "per_nm²": 7.7, "mean_of_all_copies_eV": {"rev-vdW-DF2": 3.39, "r²SCAN+rVV10": 3.7, "optB88-vdW": 3.24, "RPBE": 4.07}, "in_rev-vdW-DF2": {"copies_by_their_bonds": {"C to 2 Al and 1 Sc; C to 3 Al and 2 Sc": 3, "C to 1 Al and 1 Sc; C to 2 Al and 1 Sc": 2, "C to 1 Al and 1 Sc; C to 1 Sc": 1, "C to 2 Al and 1 Sc; C to 3 Al and 1 Sc": 1, "C to 1 Al": 1, "C to 1 Al and 1 Sc": 1}, "bonds_to_the_slab_Å": {"C–Al": "1.94 to 2.25", "C–Sc": "2.28 to 2.76"}, "to_the_nearest_other_copy_Å": "3.04 to 3.17", "work_function_eV": 3.88, "largest_move_of_a_slab_atom_Å": 1.32, "the_last_copy_is_bonded": "C to 2 Al and 1 Sc; C to 3 Al and 2 Sc", "the_last_copy's_wavenumbers_cm-1": "277 335 415 497 635 738 810 1063 2938", "structure_Å": "C 2.53 1.45 0.04; C 3.79 1.00 0.86; H 3.68 1.00 1.95; C 8.54 2.37 0.14; C 7.54 1.64 1.01; H 7.42 2.00 2.05; C 7.26 4.98 2.24; C 8.39 4.75 2.70; H 9.30 4.58 3.23; C 5.51 6.68 0.10; C 5.68 7.99 0.85; H 5.58 7.97 1.95; C 11.35 1.62 1.51; C 10.48 0.70 2.00; H 10.59 0.26 3.01; C 2.76 7.08 2.80; C 3.54 6.88 3.72; H 4.21 6.69 4.54; C 0.44 8.92 2.13; C -0.17 9.65 2.91; H -0.70 10.28 3.60; C 3.90 4.09 1.33; C 2.81 3.82 2.10; H 2.71 4.29 3.10; C 0.45 6.45 0.22; C -0.78 5.88 1.00; H -0.67 5.81 2.10"}}, {"copies": 10, "per_nm²": 8.6, "mean_of_all_copies_eV": {"rev-vdW-DF2": 3.52, "r²SCAN+rVV10": 3.81, "optB88-vdW": 3.37, "RPBE": 4.24}, "in_rev-vdW-DF2": {"copies_by_their_bonds": {"C to 2 Al and 1 Sc; C to 3 Al and 2 Sc": 3, "C to 1 Al and 1 Sc; C to 2 Al and 1 Sc": 2, "C to 2 Al and 1 Sc; C to 3 Al": 2, "C to 2 Al and 1 Sc; C to 3 Al and 1 Sc": 1, "C to 1 Al": 1, "C to 1 Al and 1 Sc": 1}, "bonds_to_the_slab_Å": {"C–Al": "1.89 to 2.36", "C–Sc": "2.26 to 2.80"}, "to_the_nearest_other_copy_Å": "2.81 to 3.26", "work_function_eV": 4.1, "largest_move_of_a_slab_atom_Å": 1.6, "the_last_copy_is_bonded": "C to 2 Al and 1 Sc; C to 3 Al", "the_last_copy's_wavenumbers_cm-1": "288 306 353 427 505 710 1021 1373 2816", "structure_Å": "C 5.79 6.70 0.25; C 5.93 8.09 0.84; H 5.97 8.19 1.94; C 3.92 4.15 1.34; C 2.90 3.88 2.21; H 2.82 4.38 3.19; C 11.38 1.78 1.57; C 10.58 0.96 2.31; H 10.92 0.66 3.32; C 8.54 2.19 0.11; C 7.47 1.58 1.07; H 7.27 2.18 1.98; C -0.20 5.24 3.06; C -0.19 5.39 4.28; H -0.19 5.53 5.34; C 7.16 4.57 2.38; C 8.23 4.20 2.87; H 9.15 3.95 3.38; C 2.56 1.48 0.17; C 3.93 1.10 0.86; H 3.95 1.07 1.97; C -2.79 8.25 1.09; C -2.81 6.87 1.14; H -2.87 6.37 2.12; C 0.34 6.64 0.17; C 0.12 8.02 0.79; H 0.10 8.07 1.90; C 2.97 8.52 1.12; C 2.91 7.15 1.20; H 2.79 6.62 2.17"}}, {"copies": 12, "per_nm²": 10.3, "mean_of_all_copies_eV": {"rev-vdW-DF2": 3.67, "r²SCAN+rVV10": 4.0, "optB88-vdW": 3.5, "RPBE": 4.29}, "in_rev-vdW-DF2": {"copies_by_their_bonds": {"C to 2 Al and 1 Sc; C to 3 Al and 2 Sc": 4, "C to 1 Al": 4, "C to 1 Al and 1 Sc; C to 1 Sc": 2, "C to 2 Al and 1 Sc": 2}, "bonds_to_the_slab_Å": {"C–Al": "1.94 to 2.18", "C–Sc": "2.34 to 2.73"}, "to_the_nearest_other_copy_Å": "2.95 to 3.12", "work_function_eV": 3.58, "largest_move_of_a_slab_atom_Å": 1.44, "the_last_copy_is_bonded": "C to 1 Al", "the_last_copy's_wavenumbers_cm-1": "69 114 249 257 378 637 660 2005 3344", "structure_Å": "C 2.20 6.05 1.93; C 3.24 6.36 2.51; H 4.10 6.69 3.08; C -3.54 6.36 1.58; C -2.77 6.40 2.55; H -2.10 6.47 3.38; C 5.10 1.04 1.93; C 6.14 1.34 2.52; H 6.99 1.67 3.08; C -0.64 1.34 1.57; C 0.13 1.38 2.55; H 0.79 1.44 3.39; C 5.43 6.76 0.22; C 5.77 8.12 0.92; H 5.71 8.17 2.02; C -0.28 6.77 0.20; C 0.00 8.13 0.92; H -0.06 8.15 2.02; C 8.33 1.75 0.22; C 8.67 3.10 0.92; H 8.61 3.15 2.02; C 2.61 1.75 0.20; C 2.89 3.11 0.92; H 2.84 3.14 2.02; C 8.75 -0.33 3.03; C 8.46 -0.73 4.15; H 8.19 -1.09 5.13; C 2.62 -0.41 2.96; C 2.16 -0.85 4.00; H 1.75 -1.25 4.91; C 5.85 4.68 3.03; C 5.56 4.28 4.15; H 5.29 3.93 5.13; C -0.28 4.60 2.96; C -0.73 4.16 4.00; H -1.15 3.77 4.91"}}], "denser_layers": "With 13 copies PET-MAD's relaxations left no such layer: two copies came within bonding distance (26 starts); one of the slab's atoms left its site (6 starts). DFT didn't try that count. So the last row is where the search ended, and a real layer may saturate before or after it.", "unevenness": "In rev-vdW-DF2 these counts lie above patches of a thinner and a denser layer: 4 (0.53 eV a cell), 6 (0.74 eV a cell), 9 (1.41 eV a cell), 10 (1.12 eV a cell). Either the copies gather into islands, or the denser layer rebuilds the face, or the cell or the search missed a lower arrangement.", "lower_structures": ["In rev-vdW-DF2, with 9 in the cell, a start in which one of the slab's atoms left its site ended 0.18 eV a cell lower, so that layer is at best metastable."], "whether_the_methods_agree_on_further_copies": {"margin_eV": 0.05, "on_each_member's_sign": {"agree": 2, "disagree": 0}, "on_each_pair's_order": {"agree": 1, "disagree": 0}}, "doubts": ["Some of these results are doubtful; see the notes after them."], "notes_on_the_results": {"doubts": ["With 6, 8, 9, 10, 12 in the cell, atoms of the slab move by up to 1.6 Å, which the listed structures don't show. So those energies include a lifting of atoms or a rebuilding of the face, which wasn't searched for itself. They can lie several eV a cell above the lowest, so no further copy's energy is listed between such a row and the next."]}, "run_times": ["a search for a fragment's layers with the learned potential PET-MAD (112 atoms): 2,315 s on 16 vCPUs (AMD EPYC).", "anneals by molecular dynamics, and relaxations with a learned potential, and not DFT, 7 runs (67 to 100 atoms): 26 to 108 s each on one shared H100.", "relaxations with a learned potential, and not DFT, 7 runs (67 to 100 atoms): 1 to 2 s each on one shared H100.", "rev-vdW-DF2 relaxation of a slab in our DFT code, 26 runs (64 to 100 atoms): 17 to 192 s each on 16 vCPUs (AMD EPYC).", "rev-vdW-DF2 single point on a slab in our DFT code, with a search for lower electronic states, 9 runs (64 to 100 atoms): 14 to 240 s each on 16 vCPUs (AMD EPYC, Intel Xeon).", "r²SCAN+rVV10 single point on a slab in our DFT code, with a search for lower electronic states, 8 runs (64 to 100 atoms): 59 to 118 s each on 16 vCPUs (AMD EPYC).", "optB88-vdW single point on a slab in our DFT code, with a search for lower electronic states, 8 runs (64 to 100 atoms): 23 to 45 s each on 16 vCPUs (AMD EPYC).", "RPBE single point on a slab in our DFT code, with a search for lower electronic states, 8 runs (64 to 100 atoms): 12 to 38 s each on 16 vCPUs (AMD EPYC).", "rev-vdW-DF2 force constants of an adsorbate by finite differences in our DFT code, 7 runs (67 to 100 atoms): 202 to 274 s each on 16 vCPUs (AMD EPYC)."]}